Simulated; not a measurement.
{"formula": "Ta2W2O11", "space_group": "R-3m", "property": "Bader charges", "method": {"name": "r²SCAN+rVV10, with Bader's analysis of the density", "program": "our DFT code", "known_error": "In our tests on over 100 crystals, our DFT code's and VASP's mean charges of an element differed by 0.01 e in the median, and by about 0.3 e at most, in perchlorates, where our DFT code's match a calculation with all the electrons."}, "notes": ["Sites are numbered by element in the order of the structure's list, and are given only where an element's atoms differ by 0.05 e or more.", "A Bader charge is not an oxidation state: in a salt it's usually smaller, and in an alloy it also counts how the atoms share the space.", "Our own script averages the atoms' charges, and gives any maximum of the density on a bond between two like atoms of a non-metal or metalloid to those atoms.", "The values leave out spin–orbit coupling.", "The remaining notes are on the crystal's structure and ground state.", "In a wide-gap oxide of Ti, V, Nb, Ta, Mo or W, the gap in r²SCAN+rVV10 is typically 0 to 15% below the measured edge of absorption, by our tests.", "With spin–orbit coupling a gap in r²SCAN+rVV10 is usually too narrow, so it needn't be nearer the real one than the gap without."], "structure": {"cell": {"a": 5.644, "c": 24.98}, "sites": [["Ta", "6c", 0, 0, 0.1271], ["W", "6c", 0, 0, 0.3843], ["O", "6c", 0, 0, 0.3153], ["O", "9d", 0.5, 0, 0.5], ["O", "18h", 0.1611, 0.8389, 0.0754]], "relaxed_in": "r²SCAN+rVV10", "starting_structure": "a calculated one from the Open Quantum Materials Database"}, "values": {"mean_charges_e": {"Ta": 3.12, "W": 3.01, "O": -1.12}, "charges_of_unlike_sites_e": {"O1": -0.97, "O2": -1.19, "O3": -1.13}, "mean_basin_volumes_Å3": {"Ta": 9.0, "W": 11.3, "O": 16.8}}, "ground_state": {"method": "r²SCAN+rVV10", "program": "our DFT code", "energy_above_hull_meV_per_atom": 58, "magnetic_order": "none"}, "run_times": {"this_property": ["Our DFT code, r²SCAN+rVV10 single point with Bader charges (15 atoms, 196 k-points): 56 s on 4 vCPUs (Intel Xeon)."]}}